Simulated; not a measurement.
{"material": "amorphous Ti₀.₈Hf₀.₂O₂ on monolayer WSe₂", "family": "amorphous insulators on monolayer channels", "design": {"channel": "WSe2", "host": "Ti", "guest": "Hf", "share": 0.2, "nitrogen": 0}, "what": "band alignment of amorphous Ti₀.₈Hf₀.₂O₂ and monolayer WSe₂, as the mean of 14 stacks", "method": "A stack is periodic, with one perfect trigonal prismatic sheet of 12 formula units between the two faces of a film of the insulator. The film was melted and quenched alone by the learned potential PET-MAD, with every mass set to 25 u, and four hydrogens on each face, which extra anions balance (two H₂O in an oxide). Restraints kept it within 21 Å, the anions apart, and each hydrogen on an anion near its face. That potential, with D3's dispersion, laid the sheet on the film and set the stack's height. Then r²SCAN+rVV10 relaxed its atoms for up to about eight steps at Γ, and r²SCAN at one other k-point lined up the sheet and the film's middle by the potentials at their atoms. The insulator's edges are medians over 6 cells of the glass alone, which PET-MAD quenched and r²SCAN relaxed. They are from PBE0 with 1/ε∞ of exact exchange, in one snapshot of PET-MAD's zero-point and 300 K vibrations. The sheet is cut from the 2H crystal, as r²SCAN+rVV10 relaxes that. Its edges are the free sheet's in HSE06, each moved as spin–orbit coupling moves r²SCAN's. The code is our DFT code, but for the crystal, the spin–orbit shifts and the glass's ε∞, which are VASP's. VASP is version 6.6.1, in our patched build r9 for the channel, and our patched build r10 for the permittivity. Stacks and cells of the glass are tested by their structures, with limits of our own, and those that fail are left out of the means. A stack fails if its film flew apart in the melt, if its film is polarised, if it holds a molecule of N₂, or if it partly crystallised. A cell of the glass fails for either of the last two reasons, and also counts as partly crystallised if neighbouring cations' bond-order vectors q₆ overlap by over 0.5 on average. One with a bond between two anions is also run in r²SCAN on 2×2×2 k-points, and fails unless it has a gap of at least 0.5 eV there. Any that fail several tests are counted under only one. The method's own check against measurements was made without these tests. A film counts as polarised if its ions' formal charges, such as −2 for O, add up to a dipole of over 15 e Å, or if its potential varies by over 1 eV with depth. That potential is r²SCAN's at the atoms, less the bulk glass's, averaged over each of six layers 3 Å deep, and without the part that the two surfaces share in the median of this design's films. In 1 of the 6 cells of the glass that count, the relaxation stopped with a force of over 0.1 eV/Å left. The largest is 0.21 eV/Å. In 3 of the 6 cells of the glass that count, the conduction edge passes over a different number of empty levels in the snapshot than at rest, so its shift with the vibrations is partly a change of level. PET-MAD gives forces in two ways, as the gradient of its energy and by a quicker direct prediction, which needn't agree with it. The glass alone was quenched with the gradient. The stacks, and the glasses in the method's own check against measurements, were quenched with the direct forces. The optical permittivity is from r²SCAN in VASP.", "check_against_measurements": {"summary": "This method failed its check, against 20 barriers for holes by photoemission on MoS₂ and WS₂ of one or more layers. A change of insulator was 1.31 eV off (root mean square), where 0.5 was allowed and predicting no change gives 1.28. The values were 1.0 eV off, and the worst, one each of TiO₂ and ZnO, 2.5 eV. Three changes of channel on silica were 0.95 eV off, against 0.57. Six conduction edges by internal photoemission were from 0.4 eV too low to 1.4 eV too high. These figures are from before hydrogen was tethered to the anions in the melt. The channel's gap, which the barrier for electrons subtracts, is unchecked, as are the density, the permittivity and the bonds.", "properties": {}}, "caveats": ["A stack has a gap if r²SCAN gives it over 0.3 eV at its one k-point. The others are averaged in, and the mean is unsound if they are the majority.", "By our own rule, a cell is partly crystallised if its cations' strongest Bragg peak is over half a perfect crystal's. Glassy ones have 0.15 to 0.4 of it, and some lie between.", "The hybrid's gaps of these glasses can miss those of real films by about 2 eV either way. Silica's is 9.9 eV against a measured 8.9 (Afanas'ev and Stesmans, 2000).", "The quick quench leaves defects in some films, such as molecules of water, or silicon with under four anions."], "caution": "Some of these results are doubtful; see the notes after them.", "percent_of_stacks_with_a_gap": 100.0, "channel_gap_ev": 1.763, "values": {"electron_barrier_ev": -0.183, "hole_barrier_ev": 3.082, "insulator_gap_ev": 4.662, "density_g_cm3": 4.379, "optical_permittivity": 4.513}, "standard_errors_of_sampling": {"electron_barrier_ev": 0.111, "hole_barrier_ev": 0.078, "insulator_gap_ev": 0.094, "density_g_cm3": 0.073, "optical_permittivity": 0.073}, "standard_deviation_between_stacks_ev": 0.26, "with_the_glass_edges_from": {"r2scan": {"electron_barrier_ev": -0.818, "hole_barrier_ev": 2.433}, "hse06": {"electron_barrier_ev": -0.315, "hole_barrier_ev": 3.081}, "dielectric_dependent_pbe0_at_rest": {"electron_barrier_ev": -0.025, "hole_barrier_ev": 3.312}}, "tests_of_the_structures": {"stacks": {"calculated": 16, "passed": 14, "polarised": 2}, "cells_of_the_glass": {"calculated": 6, "passed": 6}}, "estimate_for_four_sheets": {"how": "No such stack was calculated. Four free sheets' edges are placed by the potentials at their outermost sheet's atoms, in the monolayer's line-up. They are from a 6×6 k-mesh, which can widen the gap by about 0.1 eV.", "electron_barrier_ev": -0.067, "hole_barrier_ev": 3.139, "channel_gap_ev": 1.59}, "definitions": "The barrier for holes is the channel's valence edge less the insulator's, and that for electrons is the insulator's conduction edge less the channel's. By our own rule, the glass's valence edge passes over one filled level for every 20 anions, which in oxides usually puts it 0.2 to 0.7 eV under the highest, and with nitrogen can put it further. Its conduction edge passes over up to as many empty levels that are spread over fewer than ten atoms.", "notes_on_the_results": {"caveats": ["The barriers rest on the dipoles of the film's faces, which the potential and the assumed amount of hydrogen set, and the standard errors leave that out. The potential feels no long-range field, and nothing keeps a film unpolarised. So a stack's barriers are for the film's middle, between faces whose own can differ by up to 1 eV in the stacks that count. An insulator that is grown on a sheet may meet it quite differently, and its screening of the sheet's gap isn't included."]}, "run_times": ["r²SCAN and HSE06 on the channel in our DFT code, 2 runs (3 to 12 atoms): 24 to 45 s each on 16 vCPUs (AMD EPYC, Intel Xeon).", "melt and quench of the film with PET-MAD, 16 runs (132 atoms): 1,188 to 2,340 s each on 4 vCPUs (AMD EPYC, Intel Xeon).", "relaxation of the sheet on the film with PET-MAD and D3, 16 runs (168 atoms): 568 to 807 s each on 4 vCPUs (AMD EPYC).", "r²SCAN+rVV10 relaxation of the stack in our DFT code, 16 runs (168 atoms): 85 to 200 s each on 16 vCPUs (AMD EPYC, Intel Xeon).", "melt, quench and vibrations of the glass with PET-MAD, on its energy's gradient, 6 runs (105 atoms): 3,963 to 4,126 s each on 4 vCPUs (AMD EPYC).", "r²SCAN relaxation of the glass in our DFT code, 6 runs (105 atoms): 159 to 551 s each on 16 vCPUs (AMD EPYC, Intel Xeon).", "levels of the glass in our DFT code, once with HSE06 and twice with dielectric-dependent PBE0, 6 runs (105 atoms): 315 to 553 s each on 16 vCPUs (AMD EPYC, Intel Xeon)."]}